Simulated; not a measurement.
{"conductor": "OsSi (CsCl type)", "space_group": "Pm-3m (221)", "shape": "a free-standing wire along [110]", "atoms_in_the_bare_cut's_repeat": "Os12Si12", "nominal_diameter_nm_at_r²SCAN's_lattice": 0.97, "series": ["The wires of OsSi (CsCl type) along [110]"], "about": "The ballistic conductance counts the channels that are open along the current, with the atoms at rest. It's the most that this perfect periodic structure could pass, with ideal contacts, and isn't a resistivity: a real line conducts far less once it's longer than a mean free path, and roughness can scatter its surface's states most.", "method": "Plane-wave PAW DFT in VASP, in r²SCAN, PBEsol, RPBE and PBEsol+SOC, at 450 eV, with the datasets Si and Os, about 11 Å of vacuum and no dipole correction. The structure is r²SCAN's, and in PBEsol and RPBE it's scaled evenly to that method's own bulk volume, without being relaxed again. PBEsol+SOC adds spin–orbit coupling to PBEsol's converged potential, without further self-consistency. The self-consistent run, which gives the work function, has a Gaussian smearing of 0.06 eV, and k-points that span 60 Å or more. In its fixed potential we took the bands and their slopes at 48 k-points in r²SCAN, on a mesh that is 3 times as fine near the Fermi level. Our own script then continued each level linearly across its cell of that mesh, found the chemical potential at 300 K, and averaged the number of open channels over the electrons' energies. The bulk's values are calculated likewise, along the same direction. The nominal diameter and cross-section are those of a cylinder that holds the conductor's atoms at the bulk's mean volume for an atom. The excess energy is at 0 K, over as much of the bulk crystal as its atoms make. 1 fΩ m² is 10⁻¹⁵ Ω m², and one quantum is 77.5 µS.", "structure_found_by": "Of the round cuts of about this diameter through the crystal, we took the one that breaks the fewest bonds for its girth and keeps near the formula, by a count of bonds and not by DFT. It keeps r²SCAN's bulk lattice along its axis, in the shortest repeat. PBEsol relaxed all its atoms, both as cut and from a shaken start with no symmetry. The shaken one ended 0.146 eV lower, and r²SCAN then relaxed that. Longer repeats and other packings weren't searched, so it needn't be the lowest form, and a real wire might reconstruct or break up. r²SCAN's relaxation has 0.1 eV of smearing, and k-points that span 80 Å or more. With those it also tried a start with parallel moments and one with mixed signs. No moment of 0.1 μB stayed that lowers the cell by 3 meV, so the final runs start with no spin. r²SCAN was also searched again with its final run's settings, from parallel and mixed moments, and the lowest settled state is taken if it's over 3 meV lower, in that method alone and with no further relaxation.", "tests": "Our sums gave free electrons' exact conductance within 1% in one, two and three dimensions, but they can miscount at a node or a small gap, usually upwards, unless the mesh there is very fine. Several metals' bulk conductances are within about 1% of those that a second code, our DFT code, gave by another method, and CoSi's and CuAl2's within 3%. A finer mesh moved most tested bulks' by at most about 1%. In six wires, of Cu, Ru, Mo, NiAl, CoSi and NbAs, a cutoff of 600 eV, 5 Å more vacuum or denser k-points in the self-consistent run moved r²SCAN's conductance by at most 1.3%, its excess energy by 0.2% and its work function by 0.09 eV (2%). Two other settings matter more. ", "lab_check": "The conductance hasn't been checked against measurements. The work functions missed our check, on 24 clean faces of ten elements, in films of 1.5 nm or more, against Derry, Kern and Worth's recommended values (as arXiv:1902.07811 quotes them). On average r²SCAN's were 0.28 eV (5.9%) off, PBEsol's 0.20 eV (4.2%) and RPBE's 0.41 eV (8.7%), mostly too low, where our mark was 5%. Their changes between faces were 38 to 43% off, against a mark of 35%, though about 89% had the right sign.", "results": {"r²SCAN": {"ballistic_conductance_along": {"[110]": {"in_quanta_of_2e2_over_h": 6.98, "per_area_of_the_cross_section_per_fOhm_m2": 0.738, "the_bulk's_per_fOhm_m2": 0.457, "over_the_bulk's": 1.61, "quanta_with_the_chemical_potential_shifted_by_eV": {"-0.2": 6.43, "-0.1": 6.94, "+0.1": 6.86, "+0.2": 6.26}, "conductivity_over_the_bulk's_if_all_states_had_one_lifetime": 0.834}}, "density_of_states_at_the_chemical_potential_per_eV_and_atom_of_the_conductor": 0.304, "the_bulk's_density_of_states": 0.127, "work_function_eV": 4.58, "excess_energy_eV_per_atom": 0.82, "excess_energy_per_nominal_surface_J_m2": 2.5}, "PBEsol": {"lengths_scaled_by": 0.9995, "ballistic_conductance_along": {"[110]": {"in_quanta_of_2e2_over_h": 6.95, "per_area_of_the_cross_section_per_fOhm_m2": 0.735, "the_bulk's_per_fOhm_m2": 0.47, "over_the_bulk's": 1.56, "quanta_with_the_chemical_potential_shifted_by_eV": {"-0.2": 6.77, "-0.1": 6.5, "+0.1": 6.87, "+0.2": 6.67}, "conductivity_over_the_bulk's_if_all_states_had_one_lifetime": 0.729}}, "density_of_states_at_the_chemical_potential_per_eV_and_atom_of_the_conductor": 0.376, "the_bulk's_density_of_states": 0.135, "work_function_eV": 4.61, "excess_energy_eV_per_atom": 0.892, "excess_energy_per_nominal_surface_J_m2": 2.72}, "RPBE": {"lengths_scaled_by": 1.0104, "ballistic_conductance_along": {"[110]": {"in_quanta_of_2e2_over_h": 6.96, "per_area_of_the_cross_section_per_fOhm_m2": 0.72, "the_bulk's_per_fOhm_m2": 0.481, "over_the_bulk's": 1.5, "quanta_with_the_chemical_potential_shifted_by_eV": {"-0.2": 6.61, "-0.1": 6.65, "+0.1": 6.74, "+0.2": 6.63}, "conductivity_over_the_bulk's_if_all_states_had_one_lifetime": 0.705}}, "density_of_states_at_the_chemical_potential_per_eV_and_atom_of_the_conductor": 0.376, "the_bulk's_density_of_states": 0.145, "work_function_eV": 4.44, "excess_energy_eV_per_atom": 0.712, "excess_energy_per_nominal_surface_J_m2": 2.13}, "PBEsol+SOC": {"lengths_scaled_by": 0.9995, "ballistic_conductance_along": {"[110]": {"in_quanta_of_2e2_over_h": 6.8, "per_area_of_the_cross_section_per_fOhm_m2": 0.719, "the_bulk's_per_fOhm_m2": 0.342, "over_the_bulk's": 2.1, "quanta_with_the_chemical_potential_shifted_by_eV": {"-0.2": 6.84, "-0.1": 6.11, "+0.1": 6.47, "+0.2": 6.21}, "conductivity_over_the_bulk's_if_all_states_had_one_lifetime": 0.983}}, "density_of_states_at_the_chemical_potential_per_eV_and_atom_of_the_conductor": 0.503, "the_bulk's_density_of_states": 0.122}}, "agreement_on_the_conductance_per_area": {"[110]": {"range_across_methods_as_percent_of_their_mean": 3, "it_is": "above the bulk's in every method"}}, "inside_the_wire": {"about": "In r²SCAN. The shares of the conductance along [110] weigh each state by its projections on the atoms' spheres, which favour d orbitals.", "a_bond_joins_atoms_of_the_ideal_cut_within_A": 3.05, "percent_of_the_bulk's_bonds_lost": 27, "mean_change_in_a_bond's_length_percent": -1.4, "widest_distance_across_between_nuclei_A": 8.8, "percent_of_atoms_that_lost_a_bond": 75, "percent_of_the_conductance_on_those": 90}, "structure_in_r²SCAN": {"repeat_A": [[4.1573, 0.0, 0.0]], "currents'_directions": {"[110]": [1.0, 0.0, 0.0]}, "atoms_A": [["Os", 0.047, 4.034, 8.822], ["Os", 2.125, 6.032, 8.592], ["Si", 2.102, 4.016, 10.18], ["Si", 2.088, 4.015, 7.23], ["Si", 0.009, 6.052, 10.184], ["Si", 0.023, 6.05, 7.234], ["Os", 2.182, 2.047, 8.659], ["Os", -0.014, 4.04, 5.804], ["Os", -0.014, 4.043, 11.773], ["Si", -0.038, 1.911, 10.216], ["Si", -0.031, 1.888, 7.154], ["Os", 2.065, 6.024, 5.64], ["Os", 2.064, 6.027, 11.609], ["Os", 0.103, 8.02, 8.754], ["Si", 2.047, 8.179, 10.259], ["Si", 2.041, 8.155, 7.198], ["Os", 2.015, 2.006, 5.929], ["Os", 2.011, 2.024, 11.432], ["Si", 2.071, 3.819, 12.918], ["Si", 2.074, 3.859, 4.536], ["Os", -0.066, 8.042, 5.981], ["Os", -0.064, 8.061, 11.485], ["Si", -0.006, 6.208, 12.877], ["Si", -0.007, 6.247, 4.495]]}, "run_times": ["r²SCAN relaxation of a bulk crystal, in VASP, 2 runs (2 atoms): 11 to 23 s each on 16 vCPUs (AMD EPYC, Intel Xeon).", "r²SCAN bands of a bulk crystal, in VASP (2 atoms): 184 s on 16 vCPUs (Intel Xeon).", "PBEsol relaxation of a bulk crystal, in VASP, 2 runs (2 atoms): 5 to 8 s each on 16 vCPUs (AMD EPYC).", "PBEsol bands of a bulk crystal, in VASP (2 atoms): 75 s on 16 vCPUs (AMD EPYC).", "RPBE relaxation of a bulk crystal, in VASP, 2 runs (2 atoms): 6 to 12 s each on 16 vCPUs (AMD EPYC).", "RPBE bands of a bulk crystal, in VASP (2 atoms): 102 s on 16 vCPUs (AMD EPYC).", "PBEsol bands with spin–orbit coupling of a bulk crystal, in VASP (2 atoms): 356 s on 16 vCPUs (AMD EPYC).", "PBEsol relaxation of a wire, in VASP, 2 runs (24 atoms): 328 to 399 s each on 32 vCPUs (AMD EPYC).", "r²SCAN relaxation of a wire, in VASP (24 atoms): 443 s on 32 vCPUs (AMD EPYC).", "r²SCAN single point of a wire, in VASP, 4 runs (24 atoms): 630 to 4,205 s each on 32 vCPUs (AMD EPYC, Intel Xeon).", "r²SCAN bands of a wire, in VASP (24 atoms): 863 s on 32 vCPUs (AMD EPYC).", "r²SCAN single point of a bulk crystal, in VASP (2 atoms): 77 s on 16 vCPUs (AMD EPYC).", "PBEsol bands of a wire, in VASP (24 atoms): 432 s on 32 vCPUs (AMD EPYC).", "PBEsol single point of a bulk crystal, in VASP (2 atoms): 28 s on 16 vCPUs (Intel Xeon).", "RPBE bands of a wire, in VASP (24 atoms): 514 s on 32 vCPUs (Intel Xeon).", "RPBE single point of a bulk crystal, in VASP (2 atoms): 40 s on 16 vCPUs (AMD EPYC).", "PBEsol bands with spin–orbit coupling of a wire, in VASP (24 atoms): 2,353 s on 32 vCPUs (AMD EPYC)."]}